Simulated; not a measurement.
{"formula": "NiB", "space_group": "Cmcm", "property": "surface energy and work function", "of": {"face": "(0 1 0)", "termination": "Ni, with B at 0.57 Å beneath it as cut"}, "method": {"name": "r²SCAN on a slab", "program": "dft", "known_error": "In our r²SCAN tests, work functions were 0.2 eV too low on average and up to 0.7 (37 faces of 16 crystals), and five elements' mean surface energies within 21% of measurement; compounds' are untested."}, "notes": ["The slab has no spin, so any moment that Ni would take up at the face is left out.", "The surface stress is rough: in our test on one face of a metal, it went from 0.8 to 1.9 N/m with the mesh and the thickness.", "The cut breaks 46.3 Ni–Ni (2.57 Å) and 23.1 Ni–B (2.09 Å) bonds per nm², for the two new faces together.", "The slab is bare and stoichiometric. A learned potential (PET-OMat) chose its cut and starting positions, from which r²SCAN relaxed it. A reconstruction may have been missed, and no other thickness was tried."], "values": {"surface_energy_J_per_m2": 1.96, "work_function_eV": 5.07, "tensile_surface_stress_averaged_over_directions_N_per_m": 3.0, "outer_atoms_move_out_from_slab_middle_A": {"Ni": -0.13}}, "structure": {"cell": {"a": 2.917, "b": 7.308, "c": 2.964}, "sites": [["Ni", "4c", 0, 0.1467, 0.25], ["B", "4c", 0, 0.432, 0.25]], "relaxed_in": "r²SCAN", "starting_structure": "a measured one from the Crystallography Open Database", "slab": {"atoms": 16, "thickness_A": 14.6, "surface_cell": {"a": 2.92, "b": 2.96, "gamma": 90.0}}}, "ground_state": {"method": "r²SCAN", "program": "dft", "energy_above_hull_meV_per_atom": 2, "magnetic_order": "none"}, "run_times": {"this_property": ["The learned potential PET-OMat, first guess at the structure, which DFT may not use (4 atoms): 10 s on 4 vCPUs (AMD EPYC).", "The learned potential PET-OMat, screening and relaxations of candidate slabs, 3 runs (at most 112 atoms): from 34 s (1 face) to 99 s (12 faces) on 16 vCPUs (AMD EPYC), summing to 3.4 min.", "r²SCAN relaxation in a fixed cell, 3 runs (cell with vacuum): from 37 s (16 atoms, 169 k-points, 4 steps) to 8.3 min (48 atoms, 70 k-points, 6 steps) on 16 vCPUs (AMD EPYC), summing to 10 min.", "r²SCAN single point, 4 runs: from 9 s (8 atoms, 3,360 k-points) to 2.0 min (48 atoms, 140 k-points, cell with vacuum) on 16 vCPUs, summing to 3.5 min.", "r²SCAN single point, 2 runs (4 atoms): 34 s (6,498 k-points) and 57 s (6,006 k-points) on 4 vCPUs (Intel Xeon).", "Together these used 4.6 vCPU-hours.", "These runs were for 3 cuts of its faces together."]}}